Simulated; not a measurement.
{"formula": "K2MnVBr6", "space_group": "P2_1/c", "property": "relaxed structure and formation energy", "method": {"name": "r²SCAN+U+rVV10 (U = 1.7 eV on Mn and 1 eV on V)", "program": "dft", "known_error": "On oxides and halides with a U in our tests, it missed measured formation enthalpies by 0.03 eV per atom and volumes by 2% on average. Its competing phases and elements may have used any of our builds. Put on one zero, their energies agreed within 0.13 meV per atom in nine of ten, but about one magnetic run in fifty ended in another state."}, "notes": ["A learned potential took the relaxation's first steps, and DFT finished it. No distortion of lower symmetry was looked for, except any that an order of spins or orbitals brings, so the crystal may be unstable against one.", "The hull is built from a list of measured and predicted phases of these elements, in the same method. Most of those were relaxed by a learned potential and then loosely by DFT, which in a few left the potential's cell as it was.", "The energies of the metals with a U, and of O₂, F₂ and Cl₂, each have a shift that is fitted to measured formation enthalpies.", "A label such as Br1 counts that element's sites, in the structure's order.", "The formation energy is relative to bcc K, Mn's fitted energy, V's fitted energy and solid Br₂.", "Our list of phases has no other structure of this formula, so none was compared.", "In our tests on five chlorides and bromides, the gap in r²SCAN with a U was up to 1.5 eV too narrow.", "r²SCAN+U+rVV10 can choose the wrong magnetic order, or give one to a crystal that really has none."], "structure": {"cell": {"a": 7.202, "b": 7.484, "c": 12.653, "beta": 124.64}, "sites": [["K", "4e", 0.2751, 0.0736, 0.7502], ["Mn", "2a", 0, 0, 0], ["V", "2d", 0.5, 0, 0.5], ["Br", "4e", 0.1679, 0.0062, 0.2511], ["Br", "4e", 0.2371, 0.6975, 0.0401], ["Br", "4e", 0.3458, 0.2002, 0.0399]], "relaxed_in": "r²SCAN+U+rVV10 (U = 1.7 eV on Mn and 1 eV on V)", "before_relaxation": {"source": "a calculated one from the Alexandria database", "space_group": "P2_1/c", "cell": {"a": 7.348, "b": 7.504, "c": 12.83, "beta": 124.88}, "sites": [["K", "4e", 0.2677, 0.0603, 0.7502], ["Mn", "2a", 0, 0, 0], ["V", "2d", 0.5, 0, 0.5], ["Br", "4e", 0.179, 0.0052, 0.2512], ["Br", "4e", 0.241, 0.7036, 0.0356], ["Br", "4e", 0.3333, 0.2065, 0.0355]]}}, "values": {"formation_energy_eV_per_atom": -1.518, "energy_above_hull_meV_per_atom": 32, "band_gap_eV": 2.48, "gap_is_direct": true, "least_direct_gap_eV": 2.48, "density_g_per_cm3": 3.93, "volume_Å3_per_atom": 28.05, "magnetic_order": "ferromagnetic", "kind_of_order_is_decided_in_this_method": true, "net_moment_μB_per_formula_unit": 8.0, "dimensions_of_bonding": 3, "is_polar": false, "nearest_neighbours_Å": {"V–Br": 2.66, "Mn–Br": 2.68, "K–Br": 3.23}, "neighbours": {"K": "8 Br at 3.23 to 3.54 Å [1 more Br at 4.06 Å]", "Mn": "6 Br (2 at 2.68 and 4 at 2.70 Å) [MnBr₆ octahedron]", "V": "6 Br (2 at 2.66, 2 at 2.67 and 2 at 2.68 Å) [VBr₆ octahedron]", "Br1": "1 V at 2.66 Å, 1 Mn at 2.68 Å (V–Br–Mn 154°) and 2 K at 3.24 Å", "Br2": "1 V at 2.67 Å, 1 Mn at 2.70 Å (V–Br–Mn 150°) and 3 K (1 at 3.23, 1 at 3.42 and 1 at 3.54 Å)", "Br3": "1 V at 2.68 Å, 1 Mn at 2.70 Å (V–Br–Mn 150°) and 3 K (1 at 3.23, 1 at 3.43 and 1 at 3.53 Å)"}, "lowest_mixture_of_other_formulas": [{"formula": "KMnBr3", "space_group": "Pnma", "share_of_atoms": 0.5, "formation_energy_eV_per_atom": -1.572, "structure_is_from": "the Materials Project"}, {"formula": "KVBr3", "space_group": "Pnma", "share_of_atoms": 0.5, "formation_energy_eV_per_atom": -1.528, "structure_is_by_analogy": true}], "energy_above_that_mixture_meV_per_atom": 32}, "notes_on_the_results": {"notes": ["Through its 6 Br, Mn shares corners with 6 V. Through its 6 Br, V shares corners with 6 Mn. That count leaves out K.", "Occupations of the d shells' natural orbitals, out of 1 for each spin, with U = 1.7 eV on Mn and 1 eV on V: Mn, majority 1.00 × 3, 0.99 × 2 and minority 0.09 × 2, 0.03, 0.02 × 2; V, majority 0.99 × 3, 0.17, 0.16 and minority 0.11 × 2, 0.03 × 3.", "The band gap is direct, at Γ. Both edges of the gap belong to the majority spin."]}, "run_times": {"relaxation_and_ground_state": ["The learned potential PET-OMat, first guess at the structure, which DFT may not use (20 atoms): 11 s on 4 vCPUs (Intel Xeon).", "r²SCAN+U+rVV10 single point, 31 runs (spin-polarised): from 7 s (20 atoms, 24 k-points, light settings) to 7.4 min (80 atoms, 32 k-points) on 16 vCPUs, summing to 21 min.", "r²SCAN+U+rVV10 relaxation (20 atoms, 24 k-points, spin-polarised, 5 steps): 25 s on 16 vCPUs (Intel Xeon).", "r²SCAN+U+rVV10 single point with band energies, 2 runs (20 atoms, 128 k-points, spin-polarised): 60 s (bands at 10 k-points) and 81 s (bands at 53 k-points) on 16 vCPUs (Intel Xeon).", "Together these used 6.3 vCPU-hours."]}}